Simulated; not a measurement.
{"formula": "YPS", "space_group": "Pnma", "property": "vacancy", "of": {"defect": "P vacancy", "charge": 0}, "method": {"name": "r²SCAN supercell, relaxed in a fixed cell", "program": "dft", "known_error": "In 25 pure metals the vacancy's energy was 0.3 eV from the measured one on average and up to 1.1 eV off, and five vacancies other than O's in compounds with a gap were 0.2 to 1.1 eV too low; no alloy or metallic compound was checked, and of magnetic compounds only two oxides, whose O vacancies were 0.3 and 0.9 eV too high."}, "notes": ["It is in a supercell of 96 atoms that repeats every 10.8 Å.", "In the compound the chemical potential of P is at most its element's, and wherever it is lower, the vacancy costs less by as much.", "Only the neutral defect was calculated, though in a crystal with a gap a charged one may cost less."], "structure": {"cell": {"a": 5.378, "b": 5.335, "c": 16.744}, "sites": [["Y", "4c", 0.0124, 0.25, 0.147], ["Y", "4c", 0.4855, 0.25, 0.8619], ["P", "8d", 0.2043, 0.5386, 0.9972], ["S", "4c", 0.0089, 0.25, 0.3162], ["S", "4c", 0.4867, 0.25, 0.6888]], "relaxed_in": "r²SCAN", "starting_structure": "a calculated one from the Materials Project"}, "values": {"formation_energy_with_its_atom_put_in_its_element_eV": 1.56, "the_same_with_no_atom_moved_eV": 1.79, "element_as": "black P (space group Cmce; measured enthalpies usually start from red P or else from white P, which lies higher)", "change_of_net_moment_muB": null}, "ground_state": {"method": "r²SCAN", "program": "dft", "energy_above_hull_meV_per_atom": 0, "magnetic_order": "none"}, "notes_on_the_results": {"notes": ["Relaxing moves the nearest atoms: 2 P by 0.04 Å outwards.", "It has no moment in this cell, where both spins share an odd number of electrons equally, though a lone vacancy would have at least one unpaired. The crystal's gap in r²SCAN is 0.52 eV, and the vacancy leaves 1.0 empty states about 0.1 eV above the valence band.", "A learned potential (PET-OMat) gave DFT its first guess, and found no other low minimum by pushing the atoms around this vacancy.", "The remaining notes are on the crystal's structure and ground state.", "At its size, the gap in r²SCAN is typically 20 to 40% too narrow, by our tests, and can be under half the real one."]}, "run_times": {"this_property": ["The learned potential PET-OMat, relaxations of a supercell with a vacancy (95 atoms, 1 defect position): 24 s on 16 vCPUs (Intel Xeon).", "r²SCAN relaxation in a fixed cell, 2 runs (12 k-points): 1.8 min (95 atoms, 6 steps) and 3.8 min (96 atoms, 5 steps) on 16 vCPUs.", "r²SCAN single point, 5 runs: from 11 s (24 atoms, 96 k-points) to 2.4 min (95 atoms, 12 k-points, spin-polarised) on 16 vCPUs, summing to 8.2 min.", "r²SCAN single point (24 atoms, 48 k-points): 24 s on 4 vCPUs (AMD EPYC).", "Together these used 3.8 vCPU-hours.", "Its runs, timed or not, include those on the perfect crystal, but not any shared ones behind its element's energy."]}}